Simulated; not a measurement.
{"formula": "Fe3(PO4)2", "space_group": "P2_1/c", "property": "band gap and magnetic moments under pressure", "method": {"name": "r²SCAN+U (U = 2.5 eV on Fe), from cells of slightly less and more volume with the shape and atoms relaxed, at 0 K", "program": "dft", "known_error": "In our tests of r²SCAN on nine mostly stiff crystals without moments, the gap's dE/d ln V was on average 1.0 eV from the measured one and its dE/dP 7 meV per GPa, though a soft crystal's error per GPa can be many times that, and those tests say nothing of a magnet's slopes."}, "notes": ["The remaining notes are on the crystal's structure and ground state.", "In our tests on oxides, the gap in r²SCAN with a U missed measured ones by 0.5 eV on average, and was about as often too wide as too narrow.", "r²SCAN+U can choose the wrong magnetic order, or give one to a crystal that really has none."], "caution": "Some of these results are doubtful; see the notes after them.", "structure": {"cell": {"a": 6.051, "b": 4.805, "c": 10.446, "beta": 90.87}, "sites": [["Fe", "2a", 0, 0, 0], ["Fe", "4e", 0.2645, 0.0166, 0.7175], ["P", "4e", 0.2382, 0.5654, 0.8992], ["O", "4e", 0.0286, 0.7104, 0.8375], ["O", "4e", 0.2204, 0.2472, 0.8968], ["O", "4e", 0.2479, 0.6817, 0.0362], ["O", "4e", 0.4282, 0.6723, 0.8166]], "relaxed_in": "r²SCAN+U (U = 2.5 eV on Fe)", "starting_structure": "a measured one from the Crystallography Open Database"}, "values": {"gap_slope_with_pressure_meV_per_GPa": null, "gap_slope_with_log_volume_eV": null, "least_direct_gap_slope_with_log_volume_eV": null, "log_moment_slope_with_log_volume": 0.05, "hydrostatic_bulk_modulus_GPa": 94.2}, "ground_state": {"method": "r²SCAN+U", "program": "dft", "energy_above_hull_meV_per_atom": 0, "band_gap_eV": 3.22, "magnetic_order": "ferrimagnetic", "kind_of_order_is_decided_in_this_method": false}, "notes_on_the_results": {"notes": ["With 2% less and more volume (steps of 0.02 in ln V), and the shape and atoms relaxed, in the same magnetic order, the pressure changes by +1.94 and −1.83 GPa, which is a bulk modulus of 94.2 GPa. Each 1% of volume changes a by 0.31%, b by 0.28% and c by 0.41%, and the angles too.", "The r²SCAN+U gap changes by −46 meV when squeezed and by +20 meV when stretched. Those make no single slope. The squeezed side alone gives a dE/d ln V of 2.29 eV and the stretched side 1.01, and neither counts as a result.", "The least direct gap changes by −29 meV when squeezed and by −7 meV when stretched. Those make no single slope. The squeezed side alone gives a dE/d ln V of 1.46 eV and the stretched side −0.35, and neither counts as a result.", "The integral of the spin density's size, which is 0.90 μB per atom, changes by −0.10% when squeezed and by +0.10% when stretched, so d ln m/d ln V is 0.05. The net moment doesn't change.", "The remaining notes are on the crystal's structure and ground state.", "The magnetic order is undecided, since the lowest states are too close to rank with confidence."]}, "run_times": {"this_property": ["r²SCAN+U relaxation in a fixed cell, 7 runs (26 atoms, 120 k-points, spin-polarised): from 81 s (2 steps) to 2.9 min (5 steps) on 16 vCPUs (AMD EPYC), summing to 16 min.", "r²SCAN+U single point with band energies, 3 runs (26 atoms, 120 k-points, bands at 43 k-points, spin-polarised): 60 to 65 s each on 16 vCPUs, summing to 3.1 min.", "Together these used 5.0 vCPU-hours."]}}